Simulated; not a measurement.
{"formula": "LaGdH2Cl4", "space_group": "P-6m2", "property": "effective masses", "method": {"name": "r²SCAN+rVV10 without spin–orbit coupling or phonons, as the bare bands' conductivity masses, averaged over each edge's carriers at 300 K", "program": "The DFT code and BoltzTraP2 26.3.1"}, "notes": ["A carrier's mass is the harmonic mean over directions.", "The distance to the next band is the least at one k-point, among the states within 0.1 eV of the edge.", "The masses are averaged over magnetic domains.", "Spin–orbit coupling on its heavy atoms can change the masses markedly.", "The moments are held in their order, which a real crystal may have lost at 300 K. Another order, even of nearly the same energy, can halve or double a heavy mass.", "Values are capped at 50 mₑ. A heavier mass is only rough, and the interpolation's noise can make it far too light.", "The magnetic cell is 4 times as large as the crystal's primitive cell. That folds the bands, so the next band can be the same one, brought from another wavevector.", "The remaining notes are on the crystal's structure and ground state.", "The gap of a halide in r²SCAN+rVV10 is typically 25 to 35% too narrow, by our tests.", "r²SCAN+rVV10 can choose the wrong magnetic order, or give one to a crystal that really has none."], "caution": "Some of these results are doubtful; see the notes after them.", "values": {"electron_mass_mₑ": "over 50", "electron_masses_by_direction_mₑ": {"in the ab plane": "over 50", "along c": "over 50"}, "electron_density_of_states_mass_mₑ": 36, "effective_density_of_conduction_states_at_300_K_per_cm3": 5.3e+21, "distance_to_the_next_conduction_band_of_its_spin_eV": 0.0, "hole_mass_mₑ": 6.4, "hole_masses_by_direction_mₑ": {"in the ab plane": 4.3, "along c": "over 50"}, "hole_density_of_states_mass_mₑ": 8.4, "effective_density_of_valence_states_at_300_K_per_cm3": 6.1e+20, "distance_to_the_next_valence_band_of_its_spin_eV": 0.16}, "structure": {"cell": {"a": 3.911, "c": 12.896}, "sites": [["La", "1a", 0, 0, 0], ["Gd", "1b", 0, 0, 0.5], ["H", "1c", "1/3", "2/3", 0], ["H", "1f", "2/3", "1/3", 0.5], ["Cl", "2h", "1/3", "2/3", 0.3669], ["Cl", "2i", "2/3", "1/3", 0.1416]], "relaxed_in": "r²SCAN+rVV10", "starting_structure": "a calculated one from the Open Quantum Materials Database"}, "ground_state": {"method": "r²SCAN+rVV10", "program": "dft", "energy_above_hull_meV_per_atom": 32, "magnetic_order": "antiferromagnetic"}, "notes_on_the_results": {"notes": ["Electrons: 170 mₑ in the ab plane and over 30000 along c, with a harmonic mean of 260. Their density-of-states mass, with all bands and valleys, is 35.7 mₑ. Two bands of one spin meet at the edge, to within 5 meV.", "Holes: 4.31 mₑ in the ab plane and 210 along c, with a harmonic mean of 6.40. Their density-of-states mass, with all bands and valleys, is 8.40 mₑ. At the edge's own wavevector, the next band of its spin lies 0.35 eV lower. Among the states within 0.1 eV of the edge, that vertical distance falls to about 0.16 eV.", "The conduction bottom is probably gadolinium's empty 4f level, as it chiefly was in 161 of the 162 similar crystals with such heavy electrons whose edges we analysed. The electrons' masses then depend strongly on where that level falls, and in one repeat a second code's was nearly three times as heavy."], "on_the_method": {"known_error": "We have no test on magnets or on bands as narrow as its electrons' and holes', whose masses depend strongly on the functional, and whose real carriers often hop as small polarons."}}, "run_times": {"this_property": ["r²SCAN+rVV10 single point with band energies, 9 runs (32 atoms, 144 k-points, spin-polarised): from 68 s (bands at 2 k-points) to 7.3 min (bands at 160 k-points) on 16 vCPUs, summing to 41 min.", "BoltzTraP2, band interpolation and Boltzmann transport (32 atoms, 36 bands, 463 irreducible k-points): 13 s on 4 vCPUs (AMD EPYC).", "Together these used 11 vCPU-hours."]}}